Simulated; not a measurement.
{"reaction": "GeH2Et2 → GeH2Et + Et", "what": "Loss of Et from diethylgermane as a radical, in the gas", "ligands": {"Et": "ethyl"}, "about": "Each species is calculated as one uncharged molecule in vacuum, in its lowest form found, whatever its form in a real solid, liquid or vapour. Molecules are chosen to fill series, and some have never been made.", "series": ["Loss of Et from MH2Et2 as a radical, in the gas", "Loss of X from GeH2X2 as a radical, in the gas", "Loss of Et from GeEtₙH₄₋ₙ as a radical, in the gas"], "method": {"program": "The DFT code, in Gaussian basis sets, with all electrons and scalar relativity (X2C).", "structures": "Shapes, conformers and spins were searched with the learned potential OrbMol-v2. The lowest few of each spin were then relaxed in PBE0-D3(BJ), which also gave the harmonic vibrations. That used x2c-TZVPPall on C and H, and the energies' basis on other atoms.", "energies": "Single points on those structures, each with a search for lower electronic states, in x2c-TZVPPall (quadruple zeta from K on) with added diffuse functions, and with no counterpoise correction. Open shells are unrestricted, and so is a singlet where that lowers it. Each species has the spin that is lowest in ωB97M-V, which is the main method. ωB97M(2) is a double hybrid.", "CCSD(T)": "On restricted Hartree–Fock orbitals, in x2c-TZVPPall, plus MP2's change on going to x2c-QZVPPall with added diffuse functions. Hf to Hg instead have cc-pwCVTZ-PP and cc-pwCVQZ-PP, with core potentials. The valence is correlated, with any shells just under it, and the rest is frozen. It isn't extrapolated to a complete basis.", "thermal_terms": "An ideal gas at 1 bar, of rigid rotors with PBE0-D3(BJ)'s unscaled harmonic vibrations. The entropy of modes under about 100 cm⁻¹ is damped by Grimme's formula. Only one conformer counts, so entropies and free energies of floppy molecules are rough. All the methods share these terms, and the spin–orbit shift.", "charges_and_bond_orders": "Intrinsic charges and spin populations come from the DFT code's own form of intrinsic atomic orbitals, and bond orders are Wiberg–Mayer indices in similar orbitals.", "spin_orbit_coupling": "Only degenerate radicals' first-order lowering is counted, from their PBE0 orbitals, or for a free atom from the DFT code's built-in PBE atom."}, "check_against_measurements": "On 36 measured main-group bond enthalpies (nearly all to H, halogens or alkyls, and none of them to Ga or In), ωB97M-V is off by a mean of 10 kJ/mol (3.1%), and passes the marks that were set beforehand. Its changes between like molecules are 18% off, and 40 of the 40 clear ones have the right sign. The other methods' mean errors are PBE0-D3(BJ) 4.7% on 39, r²SCAN-D4 5.4% on 39, ωB97M(2) 3.3%, CCSD(T) 3.3% on 38. Cases that the two ωB97M functionals were probably fitted to don't count for those.", "check_of_the_search": "Of 139 random reactions that were searched again, with 2.5 times the effort and other random starts, 0 of 263 species and 2 of 32 saddles came out over 4 kJ/mol lower. The largest fall in a barrier was 41 kJ/mol (13%). The reaction enthalpies moved by a mean of 0.1 kJ/mol (0.04%). That leaves out 1 whose repeat hadn't ended.", "products_less_reactants": {"enthalpy_at_298_K_kJ_per_mol": {"ωB97M-V": 312.0, "PBE0-D3(BJ)": 302.7, "r²SCAN-D4": 285.6, "ωB97M(2)": 321.1, "CCSD(T)": 318.4}, "agreement": "The 5 values agree on its sign. They span 35 kJ/mol, or 11% of ωB97M-V's.", "its_parts_kJ_per_mol": {"ωB97M-V electronic energy": 328.4, "spin–orbit shift": 0.0, "PBE0-D3(BJ) zero-point energy": -21.2, "heating to 298 K": 4.9}, "PBE0-D3(BJ)_entropy_at_298_K_J_per_mol_K": 197, "ωB97M-V_Gibbs_energy_at_1_bar_kJ_per_mol": {"298 K": 253, "500 K": 212, "700 K": 171}, "D3(BJ)_dispersion's_part_of_PBE0's_value_kJ_per_mol": 10.5}, "the_broken_bond_in_PBE0-D3(BJ)": {"ligand": "Et", "distances_Å": {"Ge–C": 1.957}, "bond_order": 0.93, "relaxed_force_constant_N_per_m": 250, "ligand's_intrinsic_charge_e": -0.22, "ligand's_Bader_charge_e": -0.36, "electronic_energy_to_part_the_unrelaxed_fragments_kJ_per_mol": 353, "their_relaxation_afterwards_kJ_per_mol": {"the rest": -1, "the ligand": -33}}, "ceilings_on_the_rate": {"method": "A rough ceiling, as no path was searched: the equilibrium constant, times the rate at which the two products would rejoin if every collision of hard spheres 5 Å across did so, and at most kT/h. A barrier to rejoining, a change of spin or the need to line up makes the real rate lower, perhaps by powers of ten. It's the forward rate alone, in the high-pressure limit, so a small molecule at a reactor's pressure can be far slower, and a surface far faster. The rates aren't checked against measurements, and an error of 10 kJ/mol changes one 8-fold at 300 °C. The methods share their entropies, whose error can be tenfold too, and isn't in the spread.", "200 °C": {"log10_of_the_rate_per_s": {"ωB97M-V": -14.1, "PBE0-D3(BJ)": -13.1, "r²SCAN-D4": -11.2, "ωB97M(2)": -15.1, "CCSD(T)": -14.8}, "spread_across_methods_in_powers_of_ten": 3.9, "in_ωB97M-V": {"set_by": "the products' parting", "ΔH_kJ_per_mol": 312, "log10_of_the_prefactor_of_exp(−ΔH/RT)_per_s": 20.3}}, "300 °C": {"log10_of_the_rate_per_s": {"ωB97M-V": -8.1, "PBE0-D3(BJ)": -7.3, "r²SCAN-D4": -5.7, "ωB97M(2)": -8.9, "CCSD(T)": -8.7}, "spread_across_methods_in_powers_of_ten": 3.2, "in_ωB97M-V": {"set_by": "the products' parting", "ΔH_kJ_per_mol": 312, "log10_of_the_prefactor_of_exp(−ΔH/RT)_per_s": 20.3}}, "400 °C": {"log10_of_the_rate_per_s": {"ωB97M-V": -3.9, "PBE0-D3(BJ)": -3.2, "r²SCAN-D4": -1.8, "ωB97M(2)": -4.6, "CCSD(T)": -4.4}, "spread_across_methods_in_powers_of_ten": 2.8, "in_ωB97M-V": {"set_by": "the products' parting", "ΔH_kJ_per_mol": 311, "log10_of_the_prefactor_of_exp(−ΔH/RT)_per_s": 20.2}}}, "species": [{"species": "GeH2Et2", "name": "diethylgermane", "formula": "C4H12Ge", "spin": "singlet", "starts_relaxed": {"by the learned potential": 32, "by DFT, until clearly higher": 3}, "in_PBE0-D3(BJ)": {"bonds_to_the_centre": [{"ligand": "H", "count": 2, "distances_Å": {"Ge–H": 1.536}, "bond_order": 0.95, "relaxed_force_constant_N_per_m": 258, "ligand's_intrinsic_charge_e": -0.11}, {"ligand": "Et", "count": 2, "distances_Å": {"Ge–C": 1.957}, "bond_order": 0.93, "relaxed_force_constant_N_per_m": 250, "ligand's_intrinsic_charge_e": -0.22}], "angles_degrees": {"C–Ge–C": [110], "C–Ge–H": [109, 110], "H–Ge–H": [108]}, "centre's_charge_e": {"intrinsic": 0.65, "Bader": 1.46}, "dipole_moment_D": 0.79, "highest_filled_level_eV": -7.79, "orbital_gap_eV": 7.6, "zero_point_energy_kJ_per_mol": 384.8, "entropy_at_298_K_J_per_mol_K": 373, "strongest_harmonic_infrared_bands_[cm⁻¹,km/mol]": [[766, 125], [876, 68], [2108, 321], [3038, 64], [3119, 65]], "atoms_Å": "Ge 0.000 0.000 0.000; H 1.525 -0.119 -0.142; H -0.479 1.155 -0.894; C -0.486 -2.845 0.335; C -0.838 -1.674 -0.571; H -0.813 -2.669 1.362; H 0.593 -3.018 0.363; H -0.957 -3.771 -0.002; H -1.919 -1.514 -0.596; H -0.531 -1.871 -1.601; C -1.972 0.421 2.090; C -0.468 0.384 1.861; H -2.438 -0.536 1.845; H -2.217 0.644 3.132; H -2.452 1.182 1.471; H -0.008 1.336 2.136; H 0.002 -0.378 2.488"}}, {"species": "GeH2Et", "name": "ethyldihydridogermanium", "formula": "C2H7Ge", "spin": "doublet", "⟨S²⟩_in_ωB97M-V": 0.751, "starts_relaxed": {"by the learned potential": 24, "by DFT, until clearly higher": 3}, "in_PBE0-D3(BJ)": {"bonds_to_the_centre": [{"ligand": "H", "count": 2, "distances_Å": {"Ge–H": 1.541}, "bond_order": 0.96, "relaxed_force_constant_N_per_m": 249, "ligand's_intrinsic_charge_e": -0.09}, {"ligand": "Et", "count": 1, "distances_Å": {"Ge–C": 1.963}, "bond_order": 0.95, "relaxed_force_constant_N_per_m": 235, "ligand's_intrinsic_charge_e": -0.18}], "angles_degrees": {"C–Ge–H": [111], "H–Ge–H": [109]}, "centre's_charge_e": {"intrinsic": 0.36, "Bader": 1.01}, "centre's_intrinsic_spin_population": 0.93, "dipole_moment_D": 1.06, "highest_filled_level_eV": -5.81, "orbital_gap_eV": 3.38, "zero_point_energy_kJ_per_mol": 207.8, "entropy_at_298_K_J_per_mol_K": 315, "strongest_harmonic_infrared_bands_[cm⁻¹,km/mol]": [[633, 25], [848, 69], [2060, 105], [2090, 176], [3034, 34]], "atoms_Å": "Ge 0.000 0.000 0.000; H 0.655 1.368 -0.273; H -1.451 0.227 0.466; C -0.710 -0.504 -2.769; C 0.049 -1.129 -1.605; H -1.762 -0.348 -2.524; H -0.669 -1.147 -3.654; H -0.290 0.465 -3.047; H 1.097 -1.293 -1.862; H -0.372 -2.101 -1.340"}}, {"species": "Et", "name": "ethyl radical", "formula": "C2H5", "smiles": "[CH2]C", "spin": "doublet", "⟨S²⟩_in_ωB97M-V": 0.753}], "run_times": ["search over shapes, conformers and spins, with the learned potential OrbMol-v2, 3 runs (7 to 17 atoms): 14 to 86 s each on 4 vCPUs (AMD EPYC, Intel Xeon).", "PBE0-D3(BJ) relaxations and vibrations, in the DFT code (17 atoms): 176 s on 8 vCPUs (AMD EPYC).", "single points in four functionals, with PBE0's charges and bond orders, in the DFT code (17 atoms): 73 s on 8 vCPUs (AMD EPYC).", "PBE0-D3(BJ) relaxations and vibrations, in the DFT code, 2 runs (7 to 10 atoms): 20 to 120 s each on 4 vCPUs (AMD EPYC).", "single points in four functionals, with PBE0's charges and bond orders, in the DFT code, 2 runs (7 to 10 atoms): 19 to 80 s each on 4 vCPUs (AMD EPYC).", "CCSD(T) in a triple-zeta basis, and MP2 in a quadruple-zeta one, in the DFT code (17 atoms): 121 s on 16 vCPUs (AMD EPYC).", "CCSD(T) in a triple-zeta basis, and MP2 in a quadruple-zeta one, in the DFT code (10 atoms): 91 s on 8 vCPUs (AMD EPYC).", "CCSD(T) in a triple-zeta basis, and MP2 in a quadruple-zeta one, in the DFT code (7 atoms): 9 s on 4 vCPUs (AMD EPYC).", "PBE0-D3(BJ) single points of the two unrelaxed fragments, in the DFT code (10 atoms): 6 s on 4 vCPUs (AMD EPYC)."]}